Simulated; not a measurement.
{"material": "A free film of monoclinic (P2₁/c) Hf0.5Zr0.5O2 with (-111) faces, 3 layers of cations thick, at its crystal's own lattice, with 4 × (O replaced by 2 F) on each face of the cell", "series": ["A free film of monoclinic (P2₁/c) Hf0.5Zr0.5O2 with (-111) faces, 3 layers of cations thick, at its crystal's own lattice, with both faces ended alike. What changes is the ending.", "A free film of monoclinic (P2₁/c) Hf0.5Zr0.5O2 with (-111) faces, at its crystal's own lattice, with 4 × (O replaced by 2 F) on each face of the cell. What changes is the thickness.", "A free film of a compound in the phase monoclinic (P2₁/c) with (-111) faces, 3 layers of cations thick, at its crystal's own lattice, with 4 × (O replaced by 2 F) on each face of the cell. What changes is the compound.", "A free film of Hf0.5Zr0.5O2 with faces that come from the fluorite cube's {111}, 3 layers of cations thick, at its crystal's own lattice, with 4 × (O replaced by 2 F) on each face of the cell. What changes is the phase and its face."], "method": "Plane-wave PAW DFT in VASP 6.6.1, with static nuclei and a 600 eV cutoff, on a neutral periodic film of Zr6Hf6O16F16 with 14 Å of vacuum and a dipole correction. It was cut from the crystal's r²SCAN+rVV10 structure (indexed on a cell of 5.107, 5.209 and 5.268 Å at 90.0°, 99.2° and 90.0°), with a face of 6.726 × 7.295 Å at 63.6°. Hf and Zr fill alternate planes, which cross the film. Energies are on a 1×2 k-mesh that is shifted off Γ. Levels are on a 2×2 one with Γ, which can miss a band's edge, and so are HSE06's energies, as differences from r²SCAN+rVV10's. One-shot HSE06 is HSE06's energy and levels on r²SCAN+rVV10's orbitals, without self-consistency. There is no vibrational energy, substrate or electrode. The learned potential PET-MAD, with an electrostatic term of ours, relaxed 1511 arrangements of a face on 1 cut of the crystal, with the inside held, and then 47 whole films. It also relaxed 20 starts made from the forms that like films take at another thickness or strain, in a smaller cell or in a like compound, or from its own with Hf and Zr exchanged. This film comes from such a start. With steps from PET-MAD, r²SCAN+rVV10 relaxed 8 structures, and this is the lowest that keeps the phase. The others ended +0.12, +0.15, +0.30, +0.31, +0.67, +0.73 and +0.92 eV from it. No larger cell was searched, and no other phase unless this film or a like one fell into it. Every atom was free, with no symmetry. The other functionals' values are single points on that structure and on its crystal's. By our own marks, a film keeps its phase if at most a twentieth of its middle layers' bonds break, as few are new, and as vectors they lie within 0.42 Å of the crystal's on average. A bond that moves by over 1.2 Å counts as broken.", "known_errors": ["We have no measured energy for this sort of ending.", "The crystals' ionisation energies in HSE06, one-shot or self-consistent, against 9 from photoemission on oxides and GaN: 7% off on average (our mark is 10%), and 3 are too large in size; the changes between them are 71% off (mark 50%), and 24 of 27 go the right way. This missed our marks.", "A search with twice the effort, from another seed, found a lower form, by over 0.02 J/m², in 3 of 34 films with an ending or moved ions that keep their phase. The largest gain was 0.09 J/m², or 8% of their mean surface energy.", "The records give the forms so found, but a film with no such start may have missed as much.", "In PBEsol, Quantum ESPRESSO's energies for each area differ from VASP's by 1.1% on average, in 82 of our bare films.", "On average over the 306 of our bare Hf0.5Zr0.5O2 films that had both, one-shot HSE06 differs from self-consistent HSE06 by 0.2% in the energy for each area, +0.05 eV (+0.6%) in the ionisation energy and +0.13 eV (+2.4%) in the gap."], "thickness_at_the_crystal's_density_nm": 0.94, "r²SCAN+rVV10_phase": "Of the 50 bonds that its middle has as cut, it has broken 0, and it has made 0 new. As vectors they lie 0.20 Å from the crystal's. The coordination there is 6.8. So it keeps its phase.", "energies": {"about": "The film's energy over that of its crystal and the gases, for the area of its two faces, so it's their mean. The cell takes up 16 HF and gives off 8 H2O, as free molecules at 0 K.", "surface_energy_J_per_m2": {"r²SCAN+rVV10": -1.148, "r²SCAN": -1.252, "PBEsol": -0.996, "LDA": -1.242, "one-shot HSE06": -1.004, "HSE06": -1.011}, "the_compound's_usual_phase": "monoclinic (P2₁/c)", "the_film's_energy_over_that_phase's_crystal_and_the_gases_meV_per_cation": {"r²SCAN+rVV10": -524.8, "r²SCAN": -572.6, "PBEsol": -455.5, "LDA": -567.9, "one-shot HSE06": -459.3, "HSE06": -462.4}, "coverage": "9.10 × (O replaced by 2 F) per nm²", "energy_of_the_change_from_the_bare_film_eV": {"for": "each (O replaced by 2 F)", "r²SCAN+rVV10": -1.766, "r²SCAN": -1.681, "PBEsol": -1.458, "LDA": -1.774, "one-shot HSE06": -1.434, "HSE06": -1.437, "methods_agree_on_the_sign": "yes"}}, "r²SCAN+rVV10_stress": {"about": "The film's stress beyond its crystal's, as the mean of its two faces. It's positive where a face would shrink, and x is along the cell's first axis.", "surface_stress_N_per_m": {"xx": -0.25, "yy": -1.32, "xy": -0.62}}, "levels_eV": {"the_top's_vacuum_over_the_bottom's": {"r²SCAN+rVV10": 0.04, "r²SCAN": 0.04, "PBEsol": 0.05, "LDA": 0.03, "HSE06": 0.03}, "about_the_edges": "Against the vacuum beside each face. The film's own edges are its last filled and first empty levels, wherever in the film they lie. The crystal's edges are those of the bulk, placed by the mean potential at the middle layers' cations, so they leave out surface states and confinement.", "the_film's_own_edges": {"r²SCAN+rVV10": {"top": {"ionisation_energy": 9.84, "electron_affinity": 4.86}, "bottom": {"ionisation_energy": 9.8, "electron_affinity": 4.81}, "gap": 4.98}, "one-shot HSE06": {"top": {"ionisation_energy": 10.6, "electron_affinity": 4.37}, "bottom": {"ionisation_energy": 10.56, "electron_affinity": 4.33}, "gap": 6.23}, "HSE06": {"top": {"ionisation_energy": 10.73, "electron_affinity": 4.59}, "bottom": {"ionisation_energy": 10.7, "electron_affinity": 4.56}, "gap": 6.14}}, "the_crystal's_edges": {"r²SCAN+rVV10": {"top": {"ionisation_energy": 9.59, "electron_affinity": 5.32}, "bottom": {"ionisation_energy": 9.55, "electron_affinity": 5.28}, "gap": 4.27}, "one-shot HSE06": {"top": {"ionisation_energy": 10.32, "electron_affinity": 4.87}, "bottom": {"ionisation_energy": 10.28, "electron_affinity": 4.83}, "gap": 5.44}, "HSE06": {"top": {"ionisation_energy": 10.44, "electron_affinity": 5.1}, "bottom": {"ionisation_energy": 10.42, "electron_affinity": 5.07}, "gap": 5.35}}, "change_in_the_crystal's_ionisation_energy_from_the_bare_film_as_the_faces'_mean": {"r²SCAN+rVV10": 2.37, "one-shot HSE06": 2.37, "HSE06": 2.54, "methods_agree_on_the_sign": "yes"}}, "r²SCAN+rVV10_structure": {"about": "Coordinations are Hoppe's effective ones, with their weighted bond lengths. An anion's charge is Bader's, with its hydrogens'. A face's anions are those down to 1.2 Å under its outer layer of cations.", "space_group_within_0.05_A": "P1", "its_cut_leaves_two_like_faces": true, "the_crystal": {"coordination": 6.7, "bond_A": 2.134, "bader_charge_e": 2.67, "anions": ["4 O on 3 cations at 2.09 Å, -1.31 e", "4 O on 4 cations at 2.20 Å, -1.36 e"]}, "layers_of_cations_from_the_top": {"coordination": [6.7, 6.8, 6.6], "bond_A": [2.107, 2.131, 2.107], "bader_charge_e": [2.74, 2.68, 2.73]}, "spacings_between_them_A": [3.306, 3.309], "their_changes_from_the_crystal's_percent": [5.0, 5.1], "each_face's_anions_and_any_foreign_ones_inside": {"top": ["2 F on 1 cation at 1.89 Å, -0.65 e", "3 F on 2 cations at 2.14 Å, -0.74 e", "2 F on 3 cations at 2.27 Å, -0.77 e", "2 O on 3 cations at 2.06 Å, -1.25 e", "2 O on 4 cations at 2.20 Å, -1.32 e"], "bottom": ["2 F on 1 cation at 1.88 Å, -0.65 e", "2 F on 2 cations at 2.14 Å, -0.72 e", "3 F on 3 cations at 2.27 Å, -0.77 e", "2 O on 3 cations at 2.06 Å, -1.26 e", "2 O on 4 cations at 2.20 Å, -1.33 e"], "inside": ["2 F on 3 cations at 2.30 Å, -0.80 e"]}, "cell_A": [[6.726, 0.0, 0.0], [3.239, 6.537, 0.0], [0.0, 0.0, 25.4]], "fractional_positions": {"F": "0.0953 0.9508 0.7245; 0.2382 0.3258 0.6924; 0.8149 0.4520 0.6804; 0.9119 0.7425 0.6768; 0.4211 0.9176 0.6673; 0.0423 0.2078 0.6154; 0.7234 0.6292 0.5993; 0.3310 0.8957 0.5761; 0.9976 0.7190 0.4236; 0.6143 0.9894 0.4010; 0.2944 0.4082 0.3863; 0.9037 0.6973 0.3329; 0.4235 0.8771 0.3236; 0.5247 0.1698 0.3201; 0.0984 0.2922 0.3076; 0.2307 0.6732 0.2755", "O": "0.7567 0.1089 0.6524; 0.3111 0.6075 0.6429; 0.4003 0.2664 0.5966; 0.9597 0.8085 0.5877; 0.6919 0.3377 0.5494; 0.0660 0.4515 0.5361; 0.6089 0.9757 0.5280; 0.3027 0.6216 0.5044; 0.0311 0.9975 0.4955; 0.7166 0.6481 0.4729; 0.2666 0.1703 0.4659; 0.6376 0.2800 0.4524; 0.3698 0.8180 0.4131; 0.9257 0.3572 0.4041; 0.0140 0.0150 0.3577; 0.5728 0.5135 0.3491", "Hf": "0.1070 0.9165 0.6513; 0.0857 0.4782 0.6321; 0.4178 0.3133 0.5133; 0.3813 0.8619 0.4923; 0.7083 0.6676 0.3888; 0.7054 0.2253 0.3752", "Zr": "0.6225 0.3990 0.6268; 0.6192 0.9563 0.6125; 0.9488 0.7600 0.5084; 0.9126 0.3080 0.4881; 0.2449 0.1419 0.3685; 0.2208 0.7045 0.3486"}}, "run_times": ["a crystal's r²SCAN+rVV10 relaxation in VASP, with steps from PET-MAD, 5 runs (12 to 24 atoms): 246 to 776 s each on 16 vCPUs (AMD EPYC, Intel Xeon).", "a search of the faces with the learned potential PET-MAD, 5 runs (36 to 44 atoms): 177 to 766 s each on 16 vCPUs (AMD EPYC, Intel Xeon).", "a film's r²SCAN+rVV10 relaxation in VASP, with steps from PET-MAD, 9 runs (36 to 44 atoms): 405 to 785 s each on 16 vCPUs (AMD EPYC, Intel Xeon).", "relaxations with the learned potential PET-MAD, 5 runs (36 to 44 atoms): 16 to 54 s each on 8 vCPUs (AMD EPYC, Intel Xeon).", "a film's single points in VASP, in r²SCAN+rVV10, r²SCAN, PBEsol and the LDA, with Bader's charges by critic2, 2 runs (36 to 44 atoms): 502 to 503 s each on 16 vCPUs (AMD EPYC, Intel Xeon).", "a film's one-shot HSE06 single point in VASP, after one in r²SCAN+rVV10, 2 runs (36 to 44 atoms): 477 to 797 s each on 16 vCPUs (AMD EPYC).", "a film's HSE06 single point in VASP, after one in r²SCAN+rVV10, 2 runs (36 to 44 atoms): 2,097 to 2,927 s each on 32 vCPUs (AMD EPYC).", "a crystal's single points in VASP, in r²SCAN+rVV10, r²SCAN, PBEsol and the LDA, with Bader's charges by critic2 (12 atoms): 233 s on 8 vCPUs (AMD EPYC).", "a crystal's one-shot HSE06 single point in VASP, after one in r²SCAN+rVV10, 2 runs (12 atoms): 210 to 269 s each on 8 vCPUs (AMD EPYC).", "a crystal's HSE06 single point in VASP, after one in r²SCAN+rVV10, 2 runs (12 atoms): 929 to 1,204 s each on 32 vCPUs (AMD EPYC).", "a crystal's single points in VASP, in r²SCAN+rVV10, r²SCAN, PBEsol and the LDA, with Bader's charges by critic2 (12 atoms): 322 s on 16 vCPUs (AMD EPYC).", "a molecule's r²SCAN+rVV10 relaxation in VASP, and its single points in the other functionals, 2 runs (2 to 3 atoms): 457 to 496 s each on 16 vCPUs (AMD EPYC)."]}